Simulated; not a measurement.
{"formula": "YAg3F7", "space_group": "Cm", "property": "orbital make-up of the electronic states", "method": {"name": "r²SCAN, with Löwdin's projections of the states", "program": "our DFT code", "known_error": "In our tests on 61 crystals, our DFT code and VASP agreed within 0.05 eV on a centre and 1 point on a share nine times in ten, but another choice of orbitals often changes a share by 10 to 60% of itself, and typically moves a centre by 0.1 eV, or by 0.3 for an early metal's d and 0.7 for a metal's p."}, "notes": ["Our DFT code projects the states on free atoms' orbitals, made orthogonal by Löwdin's method, and our own script averages over energy, so counts and shares are approximate.", "A shell's centre is the mean energy of the middle 80% of its filled states, over all its element's atoms, and its marks are the means around their 10% and 90% points. Its count includes its share of the bonds, so a formally empty shell has one too.", "What a shell has below the lowest energy that is counted, as in the 2s bands of N, O and F, is left out, so its count can be short.", "Energies are from the Fermi level, and states are counted down to −12 eV. A shell may have gaps between its marks, so its centre is a mean and needn't be a level. Weight in a distant band can pull a mark far out, and the centre too.", "Densities of states are of both spins, and are converged to about 5%, except beside narrow peaks and in dips. Those at the Fermi level are averaged over about 0.1 eV, so beside a steep edge they take in its tail.", "The rest of the states lies in shells that aren't named, such as most elements' outer s, or in no orbital, as between the atoms. Most metals' empty p shells aren't projected on, so their neighbours' counts and shares take in part of that weight.", "The d shell of Y is wide enough to take in part of the neighbours' states, so its weight in the filled states and at the Fermi level can be too high.", "The remaining notes are on the crystal's structure and ground state.", "Without a U, r²SCAN can turn an insulating oxide or halide with moments into a metal.", "r²SCAN can give a metal moments that are too large, or that the real one lacks, and can choose the wrong order."], "caution": "The crystal's structure or ground state is in some doubt; see the notes after the results.", "values": {"filled_shells": {"Ag 4d": {"electrons_per_atom": 9.7, "centre_eV": -1.65, "lower_mark_eV": -4.0, "upper_mark_eV": -0.6}, "Y 4d": {"electrons_per_atom": 1.0, "centre_eV": -4.58, "lower_mark_eV": -5.4, "upper_mark_eV": -2.3}, "F 2p": {"electrons_per_atom": 5.6, "centre_eV": -3.93, "lower_mark_eV": -5.1, "upper_mark_eV": -1.9}}, "states_at_the_fermi_level_per_eV_per_atom": 0.46, "mean_states_per_eV_per_atom_in_ranges_from_the_fermi_level": {"−1.5 to 0 eV": 1.05, "−0.3 to 0 eV": 0.41, "0 to 0.3 eV": 0.3, "0 to 1.5 eV": 0.06}, "shares_at_the_fermi_level_percent": {"Ag 4d": 69, "F 2p": 29, "the rest": 2}, "states_at_the_fermi_level_per_eV_per_atom_of_its_element": {"Ag 4d": 1.17, "Y 4d": 0.024, "F 2p": 0.21}}, "structure": {"cell": {"a": 8.05, "b": 7.636, "c": 6.444, "beta": 122.92}, "sites": [["Ag", "2a", 0, 0, 0], ["Ag", "4b", 0.0059, 0.2676, 0.4922], ["Y", "2a", 0.4503, 0, 0.9572], ["F", "2a", 0.1223, 0, 0.6839], ["F", "2a", 0.3344, 0, 0.213], ["F", "2a", 0.6806, 0, 0.8762], ["F", "4b", 0.1118, 0.2884, 0.2317], ["F", "4b", 0.3825, 0.2403, 0.7298]], "relaxed_in": "r²SCAN", "starting_structure": "a calculated one from the Alexandria database"}, "ground_state": {"method": "r²SCAN", "program": "our DFT code", "energy_above_hull_meV_per_atom": 70, "magnetic_order": "ferromagnetic", "kind_of_order_is_decided_in_this_method": false}, "notes_on_the_results": {"notes": ["Within 1.5 eV of the Fermi level the density of states, per eV and atom and averaged over about 0.1 eV, is highest (2.23) at −1.45 eV. It stays above half of that from −1.98 to −1.07 eV, which reaches beyond those 1.5 eV. Within 1.5 eV of the Fermi level it is lowest (0.000) at +1.30 eV.", "The remaining notes are on the crystal's structure and ground state.", "Started from a learned potential's guess instead, DFT relaxes the crystal into another form, with space group Cm and 15.08 Å³ per atom, which is 5 meV per atom lower, and which the energy above the hull doesn't count.", "The magnetic order is undecided, since the lowest states are too close to rank with confidence.", "The ground state's Fermi level lies about 0.2 eV below a gap of about 2.3 eV, with 1 hole between them for every 11 atoms."]}, "run_times": {"this_property": ["Our DFT code, r²SCAN single point with density of states (11 atoms, 7×7×7 k-mesh, 2,028-point k-mesh for the density of states, spin-polarised): 2.1 min on 16 vCPUs (AMD EPYC)."]}}